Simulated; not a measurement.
{"formula": "BiI3", "space_group": "R-3", "property": "point defect", "of": {"defect": "I vacancy"}, "method": {"name": "HSE06 supercell at one k-point, with the atoms held where r²SCAN+rVV10 left them after a search in PBEsol, and corrected for its size", "program": "VASP 6.6.1, with our DFT code for the band gap and the permittivities, and pydefect 0.10.1 for the correction", "known_error": "Seven anion vacancies' levels were 0.5 eV from measured ones on average."}, "notes": ["Charges from +1 to −3 were calculated, in a supercell of 48 atoms whose images lie 13.5 Å apart. There, at one mean-value k-point, away from Γ, VASP relaxed 14 defect structures with PBEsol, and then, with r²SCAN+rVV10, the best at each charge that the defect held. A relaxation stops, often at its first step in the second functional, once it is predicted to gain under 4 meV more in the first or 8 meV in the second, and that gain is counted. One that runs out of steps may have up to 50 meV left. The size correction (after Kumagai and Oba) uses a static permittivity of 6.1 to 16.1 by axis.", "Only the nearest neighbours are listed, so longer bonds may be left out.", "In such a compound of Bi, HSE06's gap may be too wide as well as too narrow, and the levels' depths err with it.", "The remaining notes are on the crystal's structure and ground state.", "Without spin–orbit coupling, the gap in r²SCAN+rVV10 of a compound of Pb, Bi or Po can be far wider than the real one, as it is in PbTe and Bi₂Te₃.", "With spin–orbit coupling a gap in r²SCAN+rVV10 is usually too narrow, so it needn't be nearer the real one than the gap without."], "caution": "Some of these results are doubtful; see the notes after them.", "values": {"host_band_gap_eV": 3.08, "stable_charges": [1, -1], "further_charges_may_be_stable": true, "transition_levels": [{"charges": "+1/-1", "above_valence_band_eV": 1.75, "below_conduction_band_eV": 1.34}]}, "structure": {"cell": {"a": 7.55, "c": 20.871}, "sites": [["Bi", "6c", 0, 0, 0.1666], ["I", "18f", 0.0033, 0.3353, 0.9198]], "relaxed_in": "r²SCAN+rVV10", "starting_structure": "a measured one from the Crystallography Open Database"}, "ground_state": {"method": "r²SCAN+rVV10", "program": "our DFT code", "energy_above_hull_meV_per_atom": 0, "magnetic_order": "none"}, "notes_on_the_results": {"notes": ["VASP then ran HSE06 on five of the defect's structures and on the perfect cell, with the atoms held. Those are the states that were stable in r²SCAN or might become so, and the hybrid hasn't tested any other charge. The valence-band top is the perfect cell's highest level, moved by r²SCAN's step from its k-point to the true top, and the gap of 3.1 eV is HSE06's by our DFT code. These values leave out spin–orbit coupling, which narrows the ground state's gap by 1.22 eV.", "The study in r²SCAN has these doubts. A charge more negative than −1 would be unusual for this defect, and isn't counted. Whether a charge more negative than −1 is stable isn't known, since that turns on an energy that this method can't give. The hybrid ran only on its structures, so a level beside a charge of −2 isn't settled here either.", "As the Fermi level rises through the gap, the defect's charge seems to go from +1 to −1, then −2. (+1/−1) lies 1.75 eV above the valence-band top and 1.34 eV below the conduction-band bottom. It takes more than one electron at once (negative U), and there the charge 0 lies 0.19 eV higher. (−1/−2) isn't settled, and came out 2.92 eV above the valence-band top and 0.16 eV below the conduction-band bottom.", "Counting from the valence-band top, the study from r²SCAN+rVV10's energies, in the same gap, has (+1/−1) at 1.68 eV; (−1/−2) at 2.85 eV. Not all of that study's levels are settled.", "At a charge of +1, its 2 nearest Bi (at first 3.09 Å away) move about 0.25 Å outwards. At a charge of −1, its 2 nearest Bi (at first 3.09 Å away) move about 0.35 Å inwards. At a charge of −2, with one unpaired electron and 78% of the atoms' spin on one Bi, one Bi atom nearby moves 1.0 Å towards the site, and then has 4 I at 3.08 to 3.67 Å and 1 Bi at 3.16 Å, while one other Bi atom moves 0.6 Å.", "That near the conduction-band bottom, and at so high a charge, (−1/−2) may not lie in the gap at all, given the error of the correction for the cell's size. At a charge of −2 the defect has more electrons than its kind usually holds. The extra electrons may be trapped on the host's atoms beside it, and no run shows whether they would be lower if trapped far away."]}, "run_times": {"this_property": ["Our DFT code, r²SCAN single point, 2 runs (8 atoms): 5 s (3×3×3 k-mesh) and 10 s (5×5×5 k-mesh) on 4 vCPUs (AMD EPYC).", "Our DFT code, r²SCAN single point with band energies, 3 runs (8 atoms, 3×3×3 k-mesh): from 9 s (bands at 25 k-points) to 12 s (bands at 52 k-points) on 4 vCPUs (AMD EPYC), summing to 32 s.", "Our DFT code, HSE06 single point with band energies (8 atoms, 3×3×3 k-mesh, bands at 4 k-points): 55 s on 16 vCPUs (AMD EPYC).", "Our DFT code, r²SCAN single point with band energies (8 atoms, 4×4×4 k-mesh, bands at 4 k-points): 13 s on 4 vCPUs (AMD EPYC).", "Our DFT code, r²SCAN DFPT Γ-point phonons, permittivity and Born charges with their ground state (8 atoms, 4×4×4 k-mesh, further k-points of its own for the field's response): 80 s on 4 vCPUs (AMD EPYC 9R45).", "pydefect, finite-size charge corrections, 19 runs: 2 to 3 s each on 4 vCPUs, summing to 48 s.", "Its runs, timed or not, include those on the perfect crystal, and the semilocal search for the defect's structures."]}}